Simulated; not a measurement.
{"material": "P4/mmm TaRu(110) on P6₃/mmc CrSb(10-11)", "family": "joints between two conductors", "design": {"substrate": "CrSb", "film": "TaRu", "fit": 1}, "method": "One abrupt interface between two stoichiometric slabs in vacuum, at 0 K, with the film strained to the substrate. Indices are on the axes of each space group's standard setting. Each crystal was relaxed beforehand in r²SCAN+rVV10 in VASP. The learned potential PET-MAD ranked its faces and endings, and with D3 chose the arrangement, and but for magnetic metals and some other magnets set the film's thinning and inner displacements and each slab's far face, which DFT holds as they are. r²SCAN+rVV10 in our DFT code (PAW, 480 eV, dipole correction) relaxed up to 6 Å on each side of the interface, and the same atoms of each slab alone, for up to three pairs of endings. The values are those of the pair with the highest work of separation less the cost of its two cuts, which is the potential's less what the bare slabs gain in DFT.", "check_against_measurements": {"summary": "The works were compared with published values for 30 pairs. The 6 pairs of solid elements, whose values rest on estimated surface energies, were 0.27 J/m² off (root mean square), but the 24 of a metal on a carbide, nitride or boride, mostly measured as liquid drops and then raised by 28% (the median by which the solid metals' calculated surface energies exceed their liquids' measured surface tensions), were 1.3 J/m² too high on average, and their differences hardly beat predicting none (1.15 against 1.26 J/m²). The work functions of 41 faces, nearly all of elements, were 0.31 eV off, and 0.11 eV too low on average. Works between other compounds, and the distance, are unchecked. About a fifth of the library was added after this comparison: most of its magnets, ordered alloys and semimetals, every crystal of over 24 atoms, and those with Pr, Nd or a noble gas.", "properties": {"work of separation": {"bar": "missed, with an error in a change of 1.18 J/m², against a bar of 0.45 and 1.44 for predicting no change", "least_change_taken_as_resolved": "1.45 J/m²"}, "contact potential": {"bar": "missed, with an error in a change of 0.41 eV, against a bar of 0.30 and 0.82 for predicting no change", "least_change_taken_as_resolved": "0.45 eV"}}}, "warnings": ["r²SCAN often makes a magnetic metal's moments too large, as it may CrSb's.", "Nothing tests how far the two crystals would react in time, or whether this interface could be grown. Other faces, endings or oxygen contents can give very different values."], "substrate": {"formula": "CrSb", "space_group": "P6_3/mmc", "lattice_lengths_A": [4.161, 4.161, 5.501], "face": "(10-11)", "cells_in_the_ending": 1, "outer_planes_before_relaxing": "Cr, CrSb at 1.4 Å, Sb at 1.8 Å", "on_the_relaxed_bare_face": "each element's outermost atom lies at a depth of 0.0 Å for Cr and 1.0 Å for Sb", "space_group_note": "The group is that without the spins. The cell was relaxed in a magnetic order of lower symmetry.", "bare_work_function_eV": 3.67}, "film": {"formula": "TaRu", "space_group": "P4/mmm", "lattice_lengths_A": [3.042, 3.042, 3.378], "face": "(110)", "cells_in_the_ending": 1, "outer_planes_before_relaxing": "TaRu, TaRu at 2.2 Å", "on_the_relaxed_bare_face": "each element's outermost atom lies at a depth of 0.0 Å for Ta and 0.4 Å for Ru", "note": "The lattice lengths are the unstrained crystal's, and the bare levels the strained film's.", "bare_work_function_eV": 4.68}, "fit": "4 cells of TaRu(110) on 2 of CrSb(10-11), with [1-10] along [1-210], in 54.7 Å² and 80 atoms; the film is strained by −2.7% and −3.3% in the plane and +4.0% along its normal", "values": {"work_of_separation_J_per_m2": 2.81, "shortest_distance_across_A": 2.51, "contact_potential_eV": 1.01}, "standard_errors": {"work_of_separation_J_per_m2": 0.01, "contact_potential_eV": 0.57, "shortest_distance_across_A": 0.04}, "definitions": {"work_of_separation_J_per_m2": "The energy to part the interface into two relaxed slabs, with the film still strained.", "shortest_distance_across_A": "The shortest distance between an atom of the substrate and one of the film.", "contact_potential_eV": "The film's work function less the substrate's, on the bare faces that join.", "standard_errors": "Rough allowances for tied endings, a field in a slab, charge in r²SCAN's bands or a semimetal's gap on the k-mesh. They aren't statistical, and leave out the method's own error."}, "search": ["the learned potential PET-MAD, with D3's dispersion, relaxed 32 placings of 2 pairs of endings, and has a work of separation of 4.25 J/m² for this one", "CrSb ends, before relaxing and in one cell of its face, in Cr, CrSb at 1.4 Å, Sb at 1.8 Å", "TaRu ends, before relaxing and in one cell of its face, in TaRu, TaRu at 2.2 Å", "the potential has no spin, and was given V in place of Cr", "in the search, magnetic CrSb kept its bulk's structure throughout"], "other_endings": ["in the same DFT with CrSb ending in CrSb, Sb at 0.5 Å, Cr at 1.8 Å, which ranks 0.02 J/m² behind: contact potential −0.13 eV and work of separation 2.84 J/m², with a bare work function of 4.81 eV for CrSb and Ta–Cr nearest across (its joined cell's furthest atom, of Sb, moved 0.28 Å)", "another pair of endings ties with the first, in this ranking or in the potential's alone, so its values could have come first"], "bonding": "shortest distance across 2.51 Å (Ta–Cr, the film's atom first); contacts within 1.17 times their covalent radii and 0.7 Å of both atoms' shortest: Ta–Cr 7.3 per nm² at 2.51–2.87 Å, Ru–Cr 5.5 per nm² at 2.57–2.94 Å, Ru–Sb 1.8 per nm² at 2.70 Å, Ta–Sb 7.3 per nm² at 2.79–3.19 Å", "magnetism": ["bulk CrSb is antiferromagnetic, with 3.4 µB on Cr, which came lowest from 6 collinear starts in VASP's r²SCAN before it was relaxed, by 107 meV for each magnetic atom; longer and non-collinear orders weren't tried, and the real crystal's may differ", "in our DFT code's spheres, which differ from VASP's, its magnetic atoms nearest the interface have 2.6 to 3.0 µB on Cr, against 3.7 µB on Cr at the bare face; inside the slab they have 3.2 to 3.3 µB on Cr", "CrSb's cells are counted as magnetic ones, and its slab's moments needn't cancel", "with spins started as in the bulk, the joined cell has −2.0 µB, and its parts −1.3"], "moments_of_the_structures_atoms_bohr_magnetons": [-0.06, -3.51, 0.09, 3.11, 0.01, -3.15, 0.02, 3.26, -0.01, -3.23, 0.01, 3.14, 0.02, -3.18, -0.05, 2.58, -0.06, -3.52, 0.09, 3.09, 0.01, -3.17, 0.02, 3.23, -0.03, -3.17, -0.01, 3.39, -0.02, -3.05, -0.0, 3.05, -0.0, -0.0, 0.0, -0.02, 0.0, -0.01, 0.0, 0.01, 0.01, 0.02, 0.05, -0.03, -0.0, -0.01, -0.0, -0.02, 0.01, -0.01, 0.0, 0.0, -0.09, 0.04, -0.21, -0.02, -0.0, 0.0, 0.0, -0.02, 0.0, -0.01, 0.01, -0.02, 0.01, -0.0, -0.0, -0.09, -0.0, 0.0, 0.0, -0.02, -0.01, -0.0, -0.0, -0.01, 0.01, 0.0, -0.03, -0.11], "structure": {"cell_A": [[4.161, 0.0, 0.0], [0.0, 13.152, 0.0], [0.0, 0.0, 38.4]], "symbols": "Sb Cr Sb Cr Sb Cr Sb Cr Sb Cr Sb Cr Sb Cr Sb Cr Sb Cr Sb Cr Sb Cr Sb Cr Sb Cr Sb Cr Sb Cr Sb Cr Ta Ru Ta Ru Ta Ru Ta Ru Ta Ru Ta Ru Ta Ru Ta Ru Ta Ru Ta Ru Ta Ru Ta Ru Ta Ru Ta Ru Ta Ru Ta Ru Ta Ru Ta Ru Ta Ru Ta Ru Ta Ru Ta Ru Ta Ru Ta Ru", "substrate_atoms": 32, "positions_from_the_learned_potential_A": [[2.08, 1.14, 7.37], [4.16, 2.95, 7.62], [2.08, 4.76, 7.87], [4.16, 0.65, 9.13], [0.0, 3.12, 10.38], [2.08, 4.93, 10.63], [2.08, 0.16, 10.88], [2.08, 2.63, 12.14], [2.08, 5.09, 13.4], [2.08, 0.33, 13.65], [4.16, 2.13, 13.9], [4.16, 4.6, 15.15], [2.08, 0.49, 16.41], [4.16, 2.3, 16.66], [2.08, 4.11, 16.91], [0.0, 0.0, 18.17], [0.0, 7.72, 7.37], [2.08, 9.53, 7.62], [4.16, 11.34, 7.87], [2.08, 7.23, 9.13], [2.08, 9.7, 10.38], [4.16, 11.5, 10.63], [4.16, 6.74, 10.88], [4.16, 9.2, 12.14], [0.0, 11.67, 13.4], [4.16, 6.9, 13.65], [2.08, 8.71, 13.9], [2.08, 11.18, 15.15], [0.0, 7.07, 16.41], [2.08, 8.88, 16.66], [4.16, 10.69, 16.91], [2.08, 6.58, 18.17], [0.01, 9.88, 31.03], [2.09, 11.52, 30.78], [2.08, 9.87, 28.74], [0.01, 11.52, 28.65], [0.01, 9.87, 26.44], [2.09, 11.52, 26.46], [2.09, 10.01, 24.26], [0.0, 11.6, 24.13], [0.0, 9.92, 21.87], [2.08, 11.53, 21.89], [2.08, 9.64, 19.26], [0.0, 11.22, 19.69], [0.01, 0.01, 31.03], [2.09, 1.66, 30.78], [2.08, 0.01, 28.74], [0.01, 1.65, 28.65], [0.01, 0.01, 26.44], [2.09, 1.65, 26.46], [2.09, 0.0, 24.07], [0.0, 1.56, 24.16], [0.0, 0.0, 21.6], [2.08, 1.65, 21.92], [2.08, 0.07, 19.63], [0.01, 1.95, 19.71], [0.01, 3.3, 31.03], [2.09, 4.95, 30.78], [2.08, 3.3, 28.74], [0.01, 4.94, 28.65], [0.01, 3.3, 26.44], [2.09, 4.94, 26.46], [2.08, 3.17, 24.28], [0.0, 4.69, 24.29], [0.0, 3.24, 21.93], [2.08, 4.66, 22.2], [2.09, 3.52, 19.54], [0.0, 5.1, 20.09], [0.01, 6.59, 31.03], [2.09, 8.23, 30.78], [2.08, 6.59, 28.74], [0.01, 8.23, 28.65], [0.01, 6.59, 26.44], [2.09, 8.23, 26.46], [2.08, 6.6, 24.23], [0.01, 8.51, 24.27], [0.0, 6.61, 22.41], [2.09, 8.53, 22.16], [2.09, 6.6, 20.48], [0.0, 8.12, 19.96]], "relaxed_positions_A": [[2.08, 1.14, 7.37], [4.16, 2.95, 7.62], [2.08, 4.76, 7.87], [4.16, 0.65, 9.13], [0.0, 3.12, 10.38], [2.08, 4.93, 10.63], [2.08, 0.16, 10.88], [2.08, 2.63, 12.14], [2.08, 5.09, 13.35], [2.08, 0.3, 13.68], [4.16, 2.09, 13.92], [4.16, 4.56, 15.08], [2.08, 0.44, 16.48], [4.16, 2.27, 16.79], [2.08, 4.08, 16.76], [0.0, -0.08, 18.04], [0.0, 7.72, 7.37], [2.08, 9.53, 7.62], [4.16, 11.34, 7.87], [2.08, 7.23, 9.13], [2.08, 9.7, 10.38], [4.16, 11.5, 10.63], [4.16, 6.74, 10.88], [4.16, 9.2, 12.14], [0.0, 11.64, 13.42], [4.16, 6.89, 13.63], [2.08, 8.7, 13.88], [2.08, 11.12, 15.23], [0.0, 6.99, 16.37], [2.08, 8.76, 16.67], [4.16, 10.44, 17.16], [2.08, 6.47, 18.03], [0.0, 9.84, 31.06], [2.08, 11.48, 30.8], [2.08, 9.84, 28.76], [-0.0, 11.48, 28.67], [0.0, 9.84, 26.46], [2.08, 11.48, 26.49], [2.08, 9.97, 24.28], [0.0, 11.58, 24.16], [0.0, 9.89, 21.92], [2.08, 11.52, 21.94], [2.08, 9.59, 19.42], [0.0, 11.16, 19.76], [0.0, -0.02, 31.06], [2.08, 1.62, 30.8], [2.08, -0.03, 28.76], [-0.0, 1.62, 28.67], [0.0, -0.03, 26.46], [2.08, 1.62, 26.49], [2.08, -0.03, 24.12], [0.0, 1.51, 24.17], [0.0, -0.02, 21.58], [2.08, 1.58, 21.95], [2.08, 0.02, 19.59], [0.0, 1.98, 19.71], [0.0, 3.26, 31.06], [2.08, 4.91, 30.8], [2.08, 3.26, 28.76], [-0.0, 4.9, 28.67], [0.0, 3.26, 26.46], [2.08, 4.9, 26.49], [2.08, 3.12, 24.29], [0.0, 4.64, 24.3], [0.0, 3.19, 21.92], [2.08, 4.59, 22.17], [2.08, 3.46, 19.48], [0.0, 5.05, 20.03], [0.0, 6.55, 31.06], [2.08, 8.2, 30.8], [2.08, 6.55, 28.76], [-0.0, 8.19, 28.67], [0.0, 6.55, 26.46], [2.08, 8.19, 26.49], [2.08, 6.55, 24.19], [0.0, 8.46, 24.3], [0.0, 6.55, 22.39], [2.08, 8.5, 22.17], [2.08, 6.55, 20.54], [0.0, 8.07, 19.99]], "largest_force_eV_per_A": 0.046}, "run_times": ["structure search with the learned potential PET-MAD and D3 (80 atoms): 142 s on 16 vCPUs (AMD EPYC).", "r²SCAN+rVV10 relaxation of a slab in our DFT code, 5 runs (32 to 80 atoms): 87 to 1,928 s each on 16 vCPUs (AMD EPYC).", "r²SCAN+rVV10 single point of a slab in our DFT code, 2 runs (80 atoms): 292 to 482 s each on 60 vCPUs (AMD EPYC, Intel Xeon).", "r²SCAN+rVV10 single point of a slab in our DFT code, 3 runs (32 to 48 atoms): 98 to 101 s each on 16 vCPUs (AMD EPYC)."]}